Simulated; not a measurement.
{"formula": "TiAl", "space_group": "Pmma", "property": "magnetic moments under pressure", "method": {"name": "r²SCAN, from cells of slightly less and more volume with the shape and atoms relaxed, at 0 K", "program": "dft", "known_error": "In our tests of r²SCAN on three strongly magnetic metals, the net moment's fall with pressure was within 12% of the measured one in two of them, but three times too small in YFe₂, and in 29 crystals whose d ln m/d ln V was 1 or more, another meta-GGA found no magnetic order in half, and typically differed by a factor of two in the rest."}, "notes": ["The remaining notes are on the crystal's structure and ground state.", "r²SCAN can give a metal moments that are too large, or that the real one lacks, and can choose the wrong order."], "caution": "The crystal's structure or ground state is in some doubt; see the notes after the results.", "structure": {"cell": {"a": 4.564, "b": 2.884, "c": 4.914}, "sites": [["Ti", "2e", 0.25, 0, 0.162], ["Al", "2f", 0.25, 0.5, 0.659]], "relaxed_in": "r²SCAN", "starting_structure": "a calculated one from the Open Quantum Materials Database"}, "values": {"log_moment_slope_with_log_volume": 1.64, "hydrostatic_bulk_modulus_GPa": 115}, "measured": ["Measured on TiAl (γ, P4/mmm): bulk modulus 110 GPa (298 K).", "Measured on TiAl (γ, P4/mmm): bulk modulus 111 GPa."], "ground_state": {"method": "r²SCAN", "program": "dft", "energy_above_hull_meV_per_atom": 27, "magnetic_order": "antiferromagnetic"}, "notes_on_the_results": {"notes": ["With 2% less and more volume (steps of 0.02 in ln V), and the shape and atoms relaxed, in the same magnetic order, the pressure changes by +2.39 and −2.21 GPa, which is a bulk modulus of 115 GPa. Each 1% of volume changes a by 0.31%, b by 0.34% and c by 0.35%.", "The integral of the spin density's size, which is 0.50 μB per atom, changes by −3.27% when squeezed and by +3.27% when stretched, so d ln m/d ln V is 1.64.", "The remaining notes are on the crystal's structure and ground state.", "The crystal lies 27 meV per atom above another structure of this formula, one from the Materials Project in space group P4/mmm."]}, "run_times": {"this_property": ["r²SCAN relaxation in a fixed cell, 6 runs (8 atoms, 756 k-points, spin-polarised): from 11 s (1 step) to 18 s (4 steps) on 16 vCPUs (AMD EPYC), summing to 83 s."]}}